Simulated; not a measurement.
{"formula": "CeCoIn5", "space_group": "P4/mmm", "property": "the elastic constants, and the bulk, shear and Young's moduli", "method": {"name": "small strains, starting from the crystal as relaxed in revTPSS", "program": "VASP 6.6.1", "run_in": "revTPSS", "as_run": ["VASP strained the relaxed crystal, in revTPSS."], "in_general": "The cell is strained slightly along each independent direction, its atoms are relaxed, and the elastic constants are read from the stresses, in the ground state's own method and magnetic order. The moduli are Hill's means for a dense polycrystal at 0 K. They say how a perfect crystal gives at first, and nothing of when it yields or breaks. Our DFT code, VASP or ABINIT gives the forces and stresses, and our own scripts fit the constants to them. Outside our DFT code they also relax the atoms, and they correct VASP's stress for its cutoff."}, "notes": ["VASP strained the relaxed crystal, in revTPSS."], "values": {"bulk_modulus_in_GPa": 80, "shear_modulus_in_GPa": 49, "Young's_modulus_in_GPa": 122}, "structure": {"cell": {"a": 4.547, "c": 7.419}, "sites": [["Ce", "1a", 0, 0, 0], ["Co", "1b", 0, 0, 0.5], ["In", "1c", 0.5, 0.5, 0], ["In", "4i", 0, 0.5, 0.3083]], "relaxed_in": "revTPSS", "starting_structure": "a measured one from the Crystallography Open Database"}, "notes_on_the_results": {"notes": ["Elastic constants in GPa (atoms relaxed under strains of about 2%, x along a and y in the plane of a and b): C₁₁ = 146, C₁₂ = 43.0, C₁₃ = 48.8, C₃₃ = 148, C₄₄ = 46.5, C₆₆ = 52.8.", "A polycrystal, by Hill's mean: bulk modulus 80.1 GPa, shear modulus 49.0 GPa, Young's modulus 122 GPa, Poisson's ratio 0.25."]}, "run_times": {"this_calculation": ["The learned potential PET-OMat, finite-difference Hessian to precondition DFT's relaxation, 6 runs (7 atoms): 8 to 11 s each on 4 vCPUs, summing to 58 s.", "VASP, revTPSS relaxation in a fixed cell for the elastic constants, 6 runs (7 atoms, 2,025 k-points, spin-polarised): from 47 min (2 steps) to 5.8 h (4 steps) on 32 vCPUs (AMD EPYC), summing to 18 h.", "Together these used 581 vCPU-hours."]}}